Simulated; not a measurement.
{"formula": "SrCu2O4", "space_group": "I4_1/a", "property": "point defect", "of": {"defect": "C on O's site"}, "method": {"name": "r²SCAN supercell at one k-point, searched from several starting structures in PBEsol, corrected for its size, and set against HSE06's band edges", "program": "VASP 6.6.1, with our DFT code for the band edges and the permittivity, and pydefect 0.10.1 for the correction", "known_error": "Twenty-four acceptors' levels were 0.26 eV from measured ones on average, and mostly too deep; formation energies were 0.5 eV off for Schottky and Frenkel pairs, nearly all in halides, and a like calculation of neutral oxygen vacancies was 0.8 eV off."}, "notes": ["Charges from +2 to −2 were calculated, in a supercell of 70 atoms whose images lie 9.5 Å apart. There, at one mean-value k-point, away from Γ, VASP relaxed 14 defect structures with PBEsol, and then, with r²SCAN, the best at each charge that the defect held. A relaxation stops, often at its first step in the second functional, once it is predicted to gain under 4 meV more in the first or 8 meV in the second, and that gain is counted. One that runs out of steps may have up to 50 meV left. The size correction (after Kumagai and Oba) uses a static permittivity of 9.6 to 14.7 by axis.", "Only the nearest neighbours are listed, so longer bonds may be left out.", "The remaining notes are on the crystal's structure and ground state.", "In our tests on oxides and fluorides of Cu or Ag that is beyond divalent, the gap in r²SCAN was typically 45 to 65% narrower than HSE06's, which may itself be too wide."], "caution": "Some of these results are doubtful; see the notes after them.", "values": {"host_band_gap_eV": 2.31, "stable_charges": [1, 0], "further_charges_may_be_stable": true, "transition_levels": [{"charges": "+1/0", "above_valence_band_eV": null, "below_conduction_band_eV": null}], "formation_energy_with_fermi_level_at_valence_band_top_eV": {"+1": 4.78, "0": null}, "formation_energy_with_fermi_level_in_mid_gap_eV": 5.94, "growth_for_these_energies": {"chemical_potentials_from_elements_at_0_K_eV": {"C": -4.17, "O": -0.97}, "in_equilibrium_with": ["solid CuO from the Materials Project", "solid SrCO₃ from the Materials Project", "solid SrCuO₂ from the Materials Project"]}, "unpaired_electrons": {"+1": 1}}, "structure": {"origin_choice": 2, "cell": {"a": 5.954, "c": 9.464}, "sites": [["Sr", "4a", 0, 0.25, 0.125], ["Cu", "8d", 0, 0, 0.5], ["O", "16f", 0.1426, 0.0103, 0.3283]], "relaxed_in": "r²SCAN", "starting_structure": "a calculated one, made by putting other elements into a structure from the Materials Project or the Crystallography Open Database and relaxing it with the learned potential PET-OMat"}, "ground_state": {"method": "r²SCAN", "program": "our DFT code", "energy_above_hull_meV_per_atom": 0, "magnetic_order": "none"}, "notes_on_the_results": {"notes": ["Aligned by the mean electrostatic potential, HSE06's valence-band top lies 1.01 eV below r²SCAN's, and its conduction-band bottom 0.33 eV above r²SCAN's, whose gap is 0.97 eV with the supercell's settings. Unless it is said below, a deep level stays put while those edges move, so its depth changes by that edge's shift.", "The level (+1/0) isn't given: a further electron may well be held like the one before it, but this method can't show how deeply. It isn't known whether the defect can turn negative.", "At a charge of +1, with one unpaired electron and 58% of the atoms' spin on four Cu, it has 2 O at 1.30 to 1.34 Å and 2 Cu at 1.95 to 1.99 Å, where O had 2 Cu at 1.83 Å and 2 Sr at 2.54 to 2.60 Å (of which 2 Sr are now 3.47 Å away), and lies 1.0 Å off the site, and one Cu atom has moved 0.8 Å away from the defect's site.", "At a charge of 0 it or the atoms near it can rearrange, but the best such structure that was found misses being stable by 0.31 eV where it comes nearest: it has 1 O at 1.24 Å and 2 Cu at 1.91 Å, where O had 2 Cu at 1.83 Å and 2 Sr at 2.54 to 2.60 Å (of which 2 Sr are now 3.03 to 3.06 Å away), and lies 0.6 Å off the site, and one O atom has moved 1.1 Å towards the defect's site.", "By these energies the crystal can't form from O₂ at 1000 K and 1 bar (−1.10 eV for O), so the growth that needs the least of that gas is taken, whether or not it is the best.", "These further numbers aren't settled. By r²SCAN's own states, at +2, +1 and 0, (+1/0) lies 0.09 eV inside the conduction band.", "These numbers aren't settled, and are only for information. With the Fermi level at the valence-band top, the formation energy came out at 6.37 eV at a charge of +2 and 6.88 eV or less at 0. A bound isn't a run's energy, but that of the next charge with a weakly bound carrier added."]}, "run_times": {"this_property": ["Our DFT code, r²SCAN single point (14 atoms, 4×4×4 k-mesh): 5 s on 4 vCPUs (Intel Xeon 6975P-C).", "Our DFT code, HSE06 single point with band energies (14 atoms, 5×5×5 k-mesh, bands at 1 k-point): 53 s on 16 vCPUs (Intel Xeon).", "Our DFT code, r²SCAN single point with band energies (14 atoms, 5×5×5 k-mesh, bands at 4 k-points): 5 s on 4 vCPUs (AMD EPYC).", "Our DFT code, r²SCAN DFPT Γ-point phonons, permittivity and Born charges with their ground state (14 atoms, 128 k-points, further k-points of its own for the field's response): 48 s on 16 vCPUs (Intel Xeon).", "pydefect, finite-size charge corrections, 13 runs: 2 to 3 s each on 4 vCPUs (AMD EPYC), summing to 27 s.", "Its runs, timed or not, include those on the perfect crystal, and any on an element, but not those behind its hull of competing phases."]}}